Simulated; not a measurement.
{"formula": "Y3Ni7Zn2", "space_group": "R-3m", "property": "orbital make-up of the electronic states", "method": {"name": "r²SCAN, with Löwdin's projections of the states", "program": "our DFT code", "known_error": "In our tests on 61 crystals, our DFT code and VASP agreed within 0.05 eV on a centre and 1 point on a share nine times in ten, but another choice of orbitals often changes a share by 10 to 60% of itself, and typically moves a centre by 0.1 eV, or by 0.3 for an early metal's d and 0.7 for a metal's p."}, "notes": ["Our DFT code projects the states on free atoms' orbitals, made orthogonal by Löwdin's method, and our own script averages over energy, so counts and shares are approximate.", "A shell's centre is the mean energy of the middle 80% of its filled states, over all its element's atoms, and its marks are the means around their 10% and 90% points. Its count includes its share of the bonds, so a formally empty shell has one too.", "In our tests against measurement (in arXiv:1505.05245 and arXiv:2007.11150), r²SCAN put the d states of Zn and Cd 1.6 to 3.2 eV too high.", "Energies are from the Fermi level, and states are counted down to −12 eV, or −17 for Y 4d and Zn 3d. A shell may have gaps between its marks, so its centre is a mean and needn't be a level. Weight in a distant band can pull a mark far out, and the centre too.", "Densities of states are of both spins, and are converged to about 5%, except beside narrow peaks and in dips. Those at the Fermi level are averaged over about 0.1 eV, so beside a steep edge they take in its tail.", "The rest of the states lies in shells that aren't named, such as most elements' outer s, or in no orbital, as between the atoms. Most metals' empty p shells aren't projected on, so their neighbours' counts and shares take in part of that weight.", "The d shell of Y is wide enough to take in part of the neighbours' states, so its weight in the filled states and at the Fermi level can be too high."], "values": {"filled_shells": {"Y 4d": {"electrons_per_atom": 2.4, "centre_eV": -2.54, "lower_mark_eV": -5.1, "upper_mark_eV": -0.6}, "Ni 3d": {"electrons_per_atom": 8.9, "centre_eV": -1.89, "lower_mark_eV": -3.2, "upper_mark_eV": -0.8}, "Zn 3d": {"electrons_per_atom": 9.9, "centre_eV": -7.53, "lower_mark_eV": -7.7, "upper_mark_eV": -7.1}}, "states_at_the_fermi_level_per_eV_per_atom": 0.49, "mean_states_per_eV_per_atom_in_ranges_from_the_fermi_level": {"−1.5 to 0 eV": 1.46, "−0.3 to 0 eV": 0.52, "0 to 0.3 eV": 0.52, "0 to 1.5 eV": 0.65}, "shares_at_the_fermi_level_percent": {"Ni 3d": 53, "Y 4d": 21, "the rest": 25}, "states_at_the_fermi_level_per_eV_per_atom_of_its_element": {"Y 4d": 0.42, "Ni 3d": 0.45, "Zn 3d": 0.012}}, "structure": {"cell": {"a": 5.07, "c": 23.75}, "sites": [["Y", "3a", 0, 0, 0], ["Y", "6c", 0, 0, 0.1397], ["Ni", "3b", 0, 0, 0.5], ["Ni", "18h", 0.1659, 0.8341, 0.4162], ["Zn", "6c", 0, 0, 0.3329]], "relaxed_in": "r²SCAN", "starting_structure": "a calculated one from the Alexandria database"}, "ground_state": {"method": "r²SCAN", "program": "our DFT code", "energy_above_hull_meV_per_atom": 6, "magnetic_order": "none"}, "notes_on_the_results": {"notes": ["Within 1.5 eV of the Fermi level the density of states, per eV and atom and averaged over about 0.1 eV, is highest (2.83) at −1.15 eV. It stays above half of that from −2.68 to −0.83 eV, which reaches beyond those 1.5 eV. Within 1.5 eV of the Fermi level it is lowest (0.48) at +0.80 eV."]}, "run_times": {"this_property": ["Our DFT code, r²SCAN single point with density of states (12 atoms, 8×8×8 k-mesh, 15×15×15 k-mesh for the density of states): 39 s on 16 vCPUs (AMD EPYC)."]}}